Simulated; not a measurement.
{"formula": "Y2MnGe4O12", "space_group": "Cmme", "property": "electric field gradients and quadrupole couplings", "method": {"name": "r²SCAN+U (U = 1.7 eV on Mn)", "program": "dft", "known_error": "In our tests on 74 crystals, none a known magnet or with a U, 83 quadrupole couplings lay typically 10% from the measured ones, but small ones can be far off, and in four salts with nearly degenerate d orbitals Fe's Mössbauer splittings were mostly 1.6 to 3 times too large."}, "notes": ["The gradients are for atoms at rest. Vzz is the tensor's principal value of largest size. A coupling is the size of eQVzz/h, for the isotope's tabulated quadrupole moment Q (Stone, IAEA, INDC(NDS)-0833, 2021). A site's number counts its element's sites in the structure's order.", "The gradients are those of the magnetic state, whose order, uneven filling of the orbitals or slight distortion can give a site a gradient or an asymmetry that the structure's symmetry forbids. Where it makes a site's atoms differ, the largest is given. An NQR line leaves out the hyperfine field of that order, which would split it.", "The remaining notes are on the crystal's structure and ground state.", "In our tests on oxides of divalent Mn or Ni, the gap in r²SCAN with a U was mostly too narrow, by up to 1.8 eV.", "r²SCAN+U can choose the wrong magnetic order, or give one to a crystal that really has none."], "caution": "Some of these results are doubtful; see the notes after them.", "values": {"sites": {"Y1": {"Vzz_1e21_V_per_m2": 5.45, "asymmetry": 0.79}, "Y2": {"Vzz_1e21_V_per_m2": 15.0, "asymmetry": 0.15}, "Mn": {"Vzz_1e21_V_per_m2": 9.1, "asymmetry": 0.1, "Vzz_axis": "at 88° to its shortest bond (to O)", "isotope": "55Mn", "quadrupole_coupling_size_MHz": 72.6, "highest_NQR_line_MHz": 21.7}, "Ge": {"Vzz_1e21_V_per_m2": -10.2, "asymmetry": 0.57, "isotope": "73Ge", "quadrupole_coupling_size_MHz": 48.4, "highest_NQR_line_MHz": 7.85}, "O1": {"Vzz_1e21_V_per_m2": 9.86, "asymmetry": 0.89, "isotope": "17O", "quadrupole_coupling_size_MHz": 6.1, "highest_NQR_line_MHz": 1.64}, "O2": {"Vzz_1e21_V_per_m2": 9.9, "asymmetry": 0.84, "isotope": "17O", "quadrupole_coupling_size_MHz": 6.13, "highest_NQR_line_MHz": 1.66}, "O3": {"Vzz_1e21_V_per_m2": 10.4, "asymmetry": 0.35, "isotope": "17O", "quadrupole_coupling_size_MHz": 6.45, "highest_NQR_line_MHz": 1.89}, "O4": {"Vzz_1e21_V_per_m2": 9.84, "asymmetry": 0.23, "isotope": "17O", "quadrupole_coupling_size_MHz": 6.09, "highest_NQR_line_MHz": 1.81}}}, "structure": {"cell": {"a": 13.959, "b": 14.108, "c": 4.985}, "sites": [["Y", "4a", 0.25, 0, 0], ["Y", "4e", 0.25, 0.25, 0], ["Mn", "4c", 0, 0, 0], ["Ge", "16o", 0.1126, 0.1345, 0.4934], ["O", "8m", 0, 0.1323, 0.6619], ["O", "8n", 0.1242, 0.25, 0.3319], ["O", "16o", 0.1149, 0.0529, 0.2372], ["O", "16o", 0.1966, 0.1328, 0.7493]], "relaxed_in": "r²SCAN+U (U = 1.7 eV on Mn)", "starting_structure": "a calculated one from the Materials Project"}, "ground_state": {"method": "r²SCAN+U", "program": "dft", "energy_above_hull_meV_per_atom": 6, "magnetic_order": "antiferromagnetic", "kind_of_order_is_decided_in_this_method": false}, "notes_on_the_results": {"notes": ["Among the atoms of Mn, Vzz lies along 2 different directions.", "By Löwdin's projections, Mn's d orbitals hold 5.19 electrons, and dxy + dx²−y² − (dxz + dyz)/2 − dz² is +0.05, with z along the axis of Vzz. These counts move charge from anions to cations, so they compare only between sites with like neighbours, and to about 0.03 electron. A positive imbalance makes Vzz more positive, but uneven p orbitals, which aren't counted, often outweigh it.", "Where the asymmetry is near 1, Vzz's sign and axis say little.", "The remaining notes are on the crystal's structure and ground state.", "The magnetic order is undecided, since the lowest states are too close to rank with confidence.", "The gap depends on the order: in r²SCAN+U and on the same k-points, another state, with a net moment of 5.0 μB per formula unit, has a gap that is 0.06 eV narrower."]}, "run_times": {"this_property": ["r²SCAN+U single point with electric field gradients (38 atoms, 80 k-points, spin-polarised): 59 s on 16 vCPUs (AMD EPYC).", "r²SCAN+U single point (38 atoms, 80 k-points, spin-polarised): 71 s on 16 vCPUs (AMD EPYC).", "Together these used 35 vCPU-minutes."]}}